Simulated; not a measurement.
{"film": "organosilicate glass (SiCOH) with one methyl group to each Si", "guest": "Mo", "charge": "+1", "method": "Plane-wave PAW DFT in our DFT code, at Γ, in fixed periodic cells with one added atom of the guest. Many starts were proposed by a learned potential, and r²SCAN found every structure here, with a cutoff of 330 eV, coarse grids and a held total spin. Energies are single points at those structures, with a free spin and the program's search for lower electronic states, in r²SCAN, r²SCAN+rVV10 and PBEsol at 570 eV, and in HSE06 and DD-PBE0 at 510 eV. (The cutoffs are smooth, and the program's warnings quote their upper ends, 10% higher.) Another method may prefer another site, spin or path than r²SCAN's. DD-PBE0 is PBE0 with 1/ε∞ of exact exchange, here 0.47. A full shell with a wide gap was tested for a magnetic state only in r²SCAN. There is no spin–orbit coupling, and no thermal or zero-point term. A cell's highest filled and lowest empty Kohn–Sham levels are given where they lie at the guest, shifted for its images, which can put them outside the gap.", "cells": "The film is modelled by 5 periodic cells, with no surface, which were chosen from 12 for a low energy and a wide gap. Each was built from chosen groups, with no dangling bond, by Wooten, Winer and Weaire's bond switching on our own rough springs, at a chosen 1.3 g/cm³, so its chemistry is assumed, and a deposited film has more defects. The learned potential PET-MAD-S 1.6 then relaxed each, with or without a brief anneal, and kept whichever of 70 or more local disturbances lowered it, and r²SCAN+rVV10 relaxed it to zero stress. This record uses 3 of them.", "check_against_measurements": "This film and charge haven't been checked. In the method's main check, which it missed, singly charged ions' barriers in SiO₂ and As₂Se₃ were about a quarter too low. Six looser comparisons were from 56% too low to 31% too high, and four disputed or doubtful measurements were missed by factors of 2 to 9.", "known_errors": "Cells' barriers scatter by a median 21% of their mean. A missed chain leaves a barrier too high, and a missed site too low. Searched twice as hard from another seed, 11 barriers under 2.8 eV moved by a mean of 7% (37% at worst). Higher ones are usually too high: 11 moved by a mean of 12% (39% at worst), mostly downwards. The RPA, at r²SCAN's structures, differed from 113 full shells' barriers by a mean of 4%, and VASP's r²SCAN from 14 barriers by 1%. In cells four times as large, 9 barriers at charge +1 moved by a mean of 1.4%, and 3 other saddles weren't found again. Real films have rarer and deeper traps, and other defects, than a few small cells do.", "film_alone": {"atoms_in_a_cell": {"Si": 22, "C": 22, "O": 33, "H": 66}, "density_g_per_cm3": 1.5, "r²SCAN_permittivity_at_Γ_as_a_median_of_three_cells": {"static": 3.07, "optical": 2.14}, "gap_at_Γ_eV": {"r²SCAN": 6.06, "r²SCAN+rVV10": 5.91, "PBEsol": 5.47, "HSE06": 6.88, "DD-PBE0": 9.55}}, "definitions": "A cell's barrier is the highest top on the lowest chain of hops found that takes the guest from its lowest site to a site at least 10 Å away, and counts from the lowest site. The search, in r²SCAN, pulled the guest from the low sites in many directions, ran elastic bands between some of them, converged the saddles that mattered, and relaxed to both sides of each. The other methods were run only at the first site and r²SCAN's one or two highest tops, so they can miss their own highest. It's that atom's own barrier, with no field and no other defect. The charge is the whole cell's, and the barrier has no correction for its images. The film's strain energy is that of its atoms as they stand, with the guest taken away, over the untouched film. Its lasting change compares the last site with the first, each emptied and relaxed. Two of the film's atoms count as bonded up to 0.33 Å over their covalent radii's sum, unless both are Si, Ge, B or P and they share two or more N, O or C neighbours. A bond is listed as broken or made only if their distance also changes by over 0.5 Å, and a metal's contacts with metals, Si or Ge aren't listed.", "this_charge's_mean_energy_over_the_stablest_at_mid-gap_eV": {"r²SCAN": 0.0, "HSE06": 0.0}, "mean_barrier_eV": {"r²SCAN": 1.42, "r²SCAN+rVV10": 1.44, "PBEsol": 1.33, "HSE06": 1.29, "DD-PBE0": 1.37}, "methods_spread_percent_of_r²SCAN's": 11, "methods_agree_on_the_cells'_order": true, "rates": {"about": "log₁₀ of the rate a second of such a move, from each method's mean barrier, with an assumed prefactor of 10¹³ a second, no field, and the film and the charge unchanged. An error of 0.2 eV is 1.5 powers of ten at 400 °C.", "100 °C": {"r²SCAN": -6.2, "r²SCAN+rVV10": -6.4, "PBEsol": -5.0, "HSE06": -4.4, "DD-PBE0": -5.5, "r²SCAN's_slowest_and_fastest_cells": [-10.8, 2.2]}, "400 °C": {"r²SCAN": 2.4, "r²SCAN+rVV10": 2.2, "PBEsol": 3.0, "HSE06": 3.3, "DD-PBE0": 2.7, "r²SCAN's_slowest_and_fastest_cells": [-0.2, 7.0]}}, "by_cell": {"cell 1": {"search": "218 pulls and 5 bands met 127 sites and 36 converged saddles, in 11,154 force calls, of which the last 4,051 gained little or nothing.", "barrier_eV": {"r²SCAN": 0.8, "r²SCAN+rVV10": 0.82, "PBEsol": 0.86, "HSE06": 0.78, "DD-PBE0": 0.77}, "r²SCAN": {"lowest_site": {"film's_bonds_changed": "none", "neighbours_Å": "O 2.20, O 2.21", "guest's_Bader_charge_e": 0.86, "cell's_moment_μB": 5.0, "guest's_Hirshfeld_moment_μB": 4.44, "highest_filled_level": {"over_the_film's_valence_edge_eV": 1.05, "share_on_the_guest": 0.71}, "lowest_empty_level": {"over_the_film's_valence_edge_eV": 4.19, "share_on_the_guest": 0.46}, "film's_strain_energy_eV": 0.71, "atoms_within_3.6_Å_of_the_guest_xyz": "O -1.72 -0.32 1.34; O 1.60 0.15 -1.53; H 0.82 2.76 -0.05; H -0.72 -2.05 -2.11; O -1.26 2.17 1.81; H 2.16 2.11 0.90; C 1.89 2.57 -0.04; H 1.08 1.16 2.77; H -0.48 -3.12 0.64; Si -2.52 -1.77 0.99; Si 1.57 -1.16 -2.60; Si 2.44 1.61 -1.50; Si -2.21 0.96 2.32; C -0.17 -1.63 -2.95; O -2.94 -1.69 -0.57; H -0.71 -0.76 -3.33; H 1.97 -1.10 2.78"}, "highest_top": {"distance_from_the_lowest_site_Å": 9.4, "film's_bonds_changed_since_then": "none", "neighbours_Å": "H 2.23, O 2.27", "guest's_Bader_charge_e": 0.88, "cell's_moment_μB": 5.0, "guest's_Hirshfeld_moment_μB": 4.48, "highest_filled_level": {"over_the_film's_valence_edge_eV": 0.74, "share_on_the_guest": 0.74}, "lowest_empty_level": {"over_the_film's_valence_edge_eV": 3.47, "share_on_the_guest": 0.45}, "film's_strain_energy_eV": 0.62, "atoms_within_3.6_Å_of_the_guest_xyz": "H 0.42 -2.05 0.78; O -1.45 1.03 -1.41; H -1.09 -0.64 2.28; C 1.45 -2.37 0.53; H 1.64 -2.25 -0.54; H 1.42 -0.03 -2.51; O 2.76 -0.01 1.11; H -0.62 2.97 0.61; H -1.71 -2.14 1.54; Si -0.56 1.45 -2.79; C 0.56 0.03 -3.18; H 0.02 -0.92 -3.16; O -3.26 0.48 0.37; C -1.50 -1.64 2.49; Si -3.10 1.21 -1.07; Si 2.73 -1.57 1.60; H 2.69 1.92 -1.34"}, "hops": [{"top_eV": 0.54, "neighbours_at_the_top_Å": "O 2.30, H 2.34", "next_site_eV": 0.25, "neighbours_there_Å": "O 2.30, O 2.30", "guest_moves_Å": 4.1, "film's_largest_move_Å": 2.3, "lesser_sites_passed": 2}, {"top_eV": 0.75, "neighbours_at_the_top_Å": "O 2.25, O 2.33, O 2.58, O 2.64, O 2.79", "next_site_eV": 0.27, "neighbours_there_Å": "O 2.23, O 2.23, O 2.77", "guest_moves_Å": 2.9, "film's_largest_move_Å": 2.1, "lesser_sites_passed": 1}, {"top_eV": 0.57, "neighbours_at_the_top_Å": "O 2.39, O 2.59, O 2.60, O 2.71", "next_site_eV": 0.1, "neighbours_there_Å": "O 2.22, O 2.25", "guest_moves_Å": 3.9, "film's_largest_move_Å": 1.1, "lesser_sites_passed": 3}, {"top_eV": 0.76, "neighbours_at_the_top_Å": "O 2.19, O 2.31, O 2.57, O 2.61", "next_site_eV": 0.4, "neighbours_there_Å": "O 2.22, O 2.35, O 2.61, O 2.74", "guest_moves_Å": 3.0, "film's_largest_move_Å": 0.8, "lesser_sites_passed": 1}, {"top_eV": 0.78, "neighbours_at_the_top_Å": "H 2.25, H 2.27, O 2.42, H 2.43, O 2.65", "next_site_eV": 0.45, "neighbours_there_Å": "O 2.24, O 2.25", "guest_moves_Å": 4.0, "film's_largest_move_Å": 1.1, "lesser_sites_passed": 3}, {"top_eV": 0.8, "neighbours_at_the_top_Å": "H 2.23, O 2.27", "next_site_eV": 0.6, "neighbours_there_Å": "H 2.13, O 2.24, H 2.34", "guest_moves_Å": 2.2, "film's_largest_move_Å": 1.8, "lesser_sites_passed": 1}], "film's_bonds_changed_at_the_end": "none", "lasting_change_in_the_film_eV": 0.0}}, "cell 2": {"search": "8 paths that a learned potential proposed, 483 pulls (23 of them drawing together atoms of the film that had lost a bond) and 28 bands met 327 sites and 47 converged saddles, in 26,886 force calls, of which the last 4,102 gained little or nothing.", "barrier_eV": {"r²SCAN": 1.69, "r²SCAN+rVV10": 1.72, "PBEsol": 1.52, "HSE06": 1.53, "DD-PBE0": 1.68}, "r²SCAN": {"lowest_site": {"film's_bonds_changed": {"broken": {"C–H": 1}}, "neighbours_Å": "H 1.70, C 2.14, O 2.25, O 2.29, O 2.52, O 2.61", "guest's_Bader_charge_e": 1.5, "cell's_moment_μB": 3.0, "guest's_Hirshfeld_moment_μB": 2.65, "highest_filled_level": {"over_the_film's_valence_edge_eV": 0.95, "share_on_the_guest": 0.71}, "lowest_empty_level": {"over_the_film's_valence_edge_eV": 3.78, "share_on_the_guest": 0.7}, "film's_strain_energy_eV": 6.1, "atoms_within_3.6_Å_of_the_guest_xyz": "H -0.97 -0.54 1.28; C 1.85 -0.65 0.85; O 0.05 1.98 1.08; O -0.01 -1.92 -1.25; O 1.19 0.07 -2.23; O -1.40 1.98 -0.95; H -2.41 -0.86 -0.64; H 2.22 -1.48 0.24; H 1.73 -1.03 1.87; Si 0.56 -1.37 -2.74; Si -0.89 3.05 0.20; Si 3.03 0.76 0.76; O 2.91 1.39 -0.75; H 0.39 0.19 3.41; Si 1.10 2.28 2.37; Si 2.63 0.90 -2.26"}, "highest_top": {"distance_from_the_lowest_site_Å": 4.8, "film's_bonds_changed_since_then": {"made": {"C–H": 1}}, "neighbours_Å": "H 1.78, O 2.20, O 2.21, H 2.35, H 2.38, O 2.73", "guest's_Bader_charge_e": 0.99, "cell's_moment_μB": 3.0, "guest's_Hirshfeld_moment_μB": 2.55, "highest_filled_level": {"over_the_film's_valence_edge_eV": 2.25, "share_on_the_guest": 0.55}, "lowest_empty_level": {"over_the_film's_valence_edge_eV": 3.98, "share_on_the_guest": 0.59}, "film's_strain_energy_eV": 1.46, "atoms_within_3.6_Å_of_the_guest_xyz": "H 0.79 1.58 -0.21; O 1.62 -0.12 1.49; O -1.38 -0.11 -1.72; C -0.08 2.30 0.32; H 1.14 -1.87 -0.86; H -0.84 1.97 1.04; O -1.49 -2.26 -0.38; Si 2.78 -0.28 0.27; C 2.18 -1.52 -0.98; Si -2.50 -1.11 -0.97; H 0.64 2.88 0.90; O -3.14 -0.29 0.27; Si 1.05 -0.60 2.99; H 2.28 -1.13 -2.00; H -1.01 0.73 3.04; O 0.22 -1.95 2.66; Si -0.71 -0.20 -3.28; O 0.65 0.67 -3.24; O 3.26 1.15 -0.31; Si -0.87 3.34 -1.00"}, "hops": [{"top_eV": 1.28, "neighbours_at_the_top_Å": "H 1.83, O 2.20, O 2.27, H 2.41", "next_site_eV": 0.46, "neighbours_there_Å": "H 1.65, C 2.13, O 2.24, O 2.26, H 2.36, O 2.79", "guest_moves_Å": 1.3, "film's_largest_move_Å": 2.7, "lesser_sites_passed": 4}, {"top_eV": 1.12, "neighbours_at_the_top_Å": "H 1.69, C 2.04, O 2.17, O 2.25", "next_site_eV": 0.4, "neighbours_there_Å": "H 1.66, C 2.13, O 2.15, O 2.24, O 2.34", "guest_moves_Å": 2.2, "film's_largest_move_Å": 1.9, "lesser_sites_passed": 2}, {"top_eV": 1.69, "neighbours_at_the_top_Å": "H 1.78, O 2.20, O 2.21, H 2.35, H 2.38, O 2.73", "next_site_eV": 0.51, "neighbours_there_Å": "H 1.67, C 2.16, O 2.23, O 2.23, H 2.28, O 2.64", "guest_moves_Å": 1.4, "film's_largest_move_Å": 2.5, "lesser_sites_passed": 2}, {"top_eV": 1.63, "neighbours_at_the_top_Å": "H 1.67, H 2.05, C 2.13, O 2.19, H 2.43", "next_site_eV": 0.49, "neighbours_there_Å": "H 1.66, H 2.02, C 2.14, O 2.20, O 2.51", "guest_moves_Å": 3.5, "film's_largest_move_Å": 5.4, "lesser_sites_passed": 9}, {"top_eV": 1.48, "neighbours_at_the_top_Å": "H 1.70, H 1.88, O 2.32, O 2.35", "next_site_eV": 0.37, "neighbours_there_Å": "H 1.66, H 2.13, C 2.14, O 2.19, H 2.27, O 2.42", "guest_moves_Å": 0.3, "film's_largest_move_Å": 2.2, "lesser_sites_passed": 1}, {"top_eV": 1.61, "neighbours_at_the_top_Å": "H 1.67, H 1.89, C 2.12, O 2.26, H 2.32", "next_site_eV": 1.1, "neighbours_there_Å": "H 1.66, H 2.02, C 2.11, O 2.18, H 2.31", "guest_moves_Å": 3.6, "film's_largest_move_Å": 4.7, "lesser_sites_passed": 3}], "film's_bonds_changed_at_the_end": {"broken": {"C–H": 1}, "made": {"C–H": 1}}, "lasting_change_in_the_film_eV": 0.0}}, "cell 3": {"search": "8 paths that a learned potential proposed, 283 pulls (13 of them drawing together atoms of the film that had lost a bond) and 8 bands met 257 sites and 43 converged saddles, in 18,931 force calls, of which the last 4,600 gained little or nothing.", "barrier_eV": {"r²SCAN": 1.76, "r²SCAN+rVV10": 1.77, "PBEsol": 1.61, "HSE06": 1.57, "DD-PBE0": 1.66}, "r²SCAN": {"lowest_site": {"film's_bonds_changed": {"broken": {"C–H": 1}}, "neighbours_Å": "H 1.68, O 2.13, C 2.16, O 2.20, O 2.48", "guest's_Bader_charge_e": 1.47, "cell's_moment_μB": 3.0, "guest's_Hirshfeld_moment_μB": 2.59, "highest_filled_level": {"over_the_film's_valence_edge_eV": 0.94, "share_on_the_guest": 0.72}, "lowest_empty_level": {"over_the_film's_valence_edge_eV": 3.62, "share_on_the_guest": 0.64}, "film's_strain_energy_eV": 5.82, "atoms_within_3.6_Å_of_the_guest_xyz": "H 1.00 1.18 -0.64; O -0.31 1.29 1.67; C -1.72 1.17 -0.56; O 0.02 -1.24 -1.82; O 2.02 -1.10 0.92; H -1.84 -1.56 0.64; H -1.54 1.70 -1.50; H -2.65 0.61 -0.64; C -1.39 -2.49 0.25; Si -1.58 2.19 0.94; H -0.49 -2.73 0.83; Si -1.08 -2.46 -1.57; Si 1.45 -1.06 -2.70; O 2.63 -1.25 -1.62; Si 3.26 -0.83 -0.18; Si 0.34 1.23 3.20; O 1.72 0.40 3.05; Si 2.19 -1.08 2.59; H 3.14 1.63 -0.45; O 1.47 0.46 -3.23"}, "highest_top": {"distance_from_the_lowest_site_Å": 3.5, "film's_bonds_changed_since_then": {"made": {"C–H": 1}}, "neighbours_Å": "H 1.74, O 2.17, H 2.20, H 2.21", "guest's_Bader_charge_e": 1.04, "cell's_moment_μB": 3.0, "guest's_Hirshfeld_moment_μB": 2.66, "highest_filled_level": {"over_the_film's_valence_edge_eV": 1.53, "share_on_the_guest": 0.49}, "lowest_empty_level": {"over_the_film's_valence_edge_eV": 2.95, "share_on_the_guest": 0.63}, "film's_strain_energy_eV": 1.63, "atoms_within_3.6_Å_of_the_guest_xyz": "H -0.55 1.32 -0.99; O -0.13 -1.82 -1.18; H 1.73 -0.90 1.03; H 0.12 -0.98 1.97; C -0.97 0.55 -2.02; H -2.35 0.28 0.69; C 1.19 -1.27 1.92; H -2.05 0.44 -1.86; Si -0.27 -1.02 -2.66; H -0.84 1.41 -2.69; O 1.94 2.47 0.92; H 3.13 -0.83 -0.62; H 1.66 -0.80 2.78; C -3.18 -0.19 1.24; Si -0.41 -3.41 -0.71; O -0.23 2.56 2.39; O 1.20 -0.86 -3.26; H -3.22 -1.24 0.95"}, "hops": [{"top_eV": 0.79, "neighbours_at_the_top_Å": "H 1.67, C 2.12, O 2.23, H 2.34, O 2.67", "next_site_eV": 0.37, "neighbours_there_Å": "H 1.67, C 2.13, O 2.24, O 2.28", "guest_moves_Å": 3.1, "film's_largest_move_Å": 3.1, "lesser_sites_passed": 1}, {"top_eV": 1.4, "neighbours_at_the_top_Å": "H 1.82, O 2.26, O 2.28", "next_site_eV": 1.25, "neighbours_there_Å": "H 1.79, H 2.20, H 2.22, O 2.24, O 2.38", "guest_moves_Å": 0.5, "film's_largest_move_Å": 3.3, "lesser_sites_passed": 2}, {"top_eV": 1.76, "top_is": "the highest point of a pull or a band, as no saddle converged", "neighbours_at_the_top_Å": "H 1.74, O 2.17, H 2.20, H 2.21", "next_site_eV": 0.36, "neighbours_there_Å": "H 1.66, C 2.16, O 2.20, O 2.25, H 2.33, H 2.40", "guest_moves_Å": 0.2, "film's_largest_move_Å": 2.7, "lesser_sites_passed": 1}, {"top_eV": 0.81, "neighbours_at_the_top_Å": "H 1.67, C 2.13, O 2.27, O 2.56, O 2.72", "next_site_eV": 0.5, "neighbours_there_Å": "H 1.67, C 2.13, O 2.25, O 2.30, O 2.49", "guest_moves_Å": 2.3, "film's_largest_move_Å": 2.5, "lesser_sites_passed": 4}, {"top_eV": 0.96, "neighbours_at_the_top_Å": "H 2.04, H 2.14, O 2.42, O 2.43, O 2.68", "next_site_eV": 0.79, "neighbours_there_Å": "H 1.67, C 2.15, O 2.18, H 2.20, H 2.32, O 2.43", "guest_moves_Å": 2.3, "film's_largest_move_Å": 1.8, "lesser_sites_passed": 6}, {"top_eV": 1.47, "neighbours_at_the_top_Å": "H 1.66, H 2.12, C 2.14, H 2.23, O 2.39, O 2.54", "next_site_eV": 0.98, "neighbours_there_Å": "H 1.70, C 2.14, O 2.22, H 2.28, O 2.51", "guest_moves_Å": 3.3, "film's_largest_move_Å": 4.8, "lesser_sites_passed": 2}], "film's_bonds_changed_at_the_end": {"broken": {"C–H": 1}, "made": {"C–H": 1}}, "lasting_change_in_the_film_eV": 0.0}}}, "doubts": ["Some of these results are doubtful; see the notes after them."], "notes_on_the_results": {"doubts": ["The highest top in cell 3 is the highest point of a pull or a band, as no saddle converged, so it's rough."]}, "run_times": ["further relaxations at one charge, in r²SCAN at the searches' cutoff, in our DFT code, 3 runs (144 atoms): 158 to 277 s each on one H200.", "a stretch of the search for hops, in r²SCAN at the searches' cutoff, in our DFT code, 5 runs (144 atoms): 536 to 4,232 s each on one H200.", "single points in r²SCAN, with the search for lower states, in our DFT code, 9 runs (143 to 144 atoms): 90 to 1,665 s each on 8 vCPUs (AMD EPYC, Intel Xeon).", "single points in r²SCAN, then r²SCAN+rVV10, then PBEsol, with the search for lower states, in our DFT code, 8 runs (144 atoms): 160 to 1,354 s each on 8 vCPUs (AMD EPYC, Intel Xeon).", "single points in HSE06, then DD-PBE0, with the search for lower states, in our DFT code, 5 runs (144 atoms): 28 to 49 s each on one H200.", "relaxations of the film with the guest taken out, in r²SCAN at the searches' cutoff, in our DFT code, 3 runs (143 atoms): 321 to 2,843 s each on 4 vCPUs (AMD EPYC, Intel Xeon).", "searches for saddles and their ends with a learned potential, and not DFT, 4 runs (144 atoms): 701 to 848 s each on one shared H100.", "saddles from proposed paths, in r²SCAN at the searches' cutoff, in our DFT code, 2 runs (144 atoms): 549 to 822 s each on one H200.", "a stretch of the search for hops, in r²SCAN at the searches' cutoff, in our DFT code (144 atoms): 4,878 s on 16 vCPUs (AMD EPYC).", "single points in HSE06, then DD-PBE0, with the search for lower states, in our DFT code, 3 runs (144 atoms): 39 to 43 s each on one H100."]}